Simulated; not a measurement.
{"formula": "Ce2Ni21B6", "space_group": "Fm-3m", "property": "relaxed structure and formation energy", "method": {"name": "r²SCAN", "program": "dft", "known_error": "On alloys and other crystals with few anions or none in our tests, it missed measured formation enthalpies by 0.05 eV per atom and volumes by 1.5% on average. Its competing phases and elements may have used any of our builds. Put on one zero, their energies agreed within 0.13 meV per atom in nine of ten, but about one magnetic run in fifty ended in another state."}, "notes": ["A learned potential took the relaxation's first steps, and DFT finished it. No distortion of lower symmetry was looked for, except any that an order of spins or orbitals brings, so the crystal may be unstable against one.", "The hull is built from a list of measured and predicted phases of these elements, in the same method. Most of those were relaxed by a learned potential and then loosely by DFT, which in a few left the potential's cell as it was.", "In our tests the cohesive energies of 22 transition metals missed by 0.4 eV per atom on average, and a compound carries its elements' errors in proportion.", "The states at the Fermi level are averaged over about 0.1 eV.", "A label such as Ni1 counts that element's sites, in the structure's order.", "The formation energy is relative to fcc Ce, ferromagnetic fcc Ni and α-rhombohedral B.", "Our list of phases has no other structure of this formula, so none was compared.", "r²SCAN leaves the 4f electron of trivalent Ce at the Fermi level, which can make an insulator a metal. A partly filled 4f shell has several states in r²SCAN, and a calculation can end in one that is up to 0.1 eV per atom above the lowest."], "values": {"formation_energy_eV_per_atom": -0.311, "energy_above_hull_meV_per_atom": 13, "cohesive_energy_eV_per_atom": 5.24, "band_gap_eV": 0.0, "states_at_fermi_level_per_eV_per_atom": 0.75, "unenhanced_sommerfeld_coefficient_mJ_per_K2_per_mol_of_atoms": 1.76, "density_g_per_cm3": 8.8, "volume_Å3_per_atom": 10.26, "magnetic_order": "none", "dimensions_of_bonding": 3, "is_polar": false, "nearest_neighbours_Å": {"Ni–B": 2.08, "Ni–Ni": 2.4, "Ce–Ni": 2.51}, "neighbours": {"Ce": "16 Ni (4 at 2.51 and 12 at 2.92 Å)", "Ni1": "12 Ni at 2.53 Å", "Ni2": "3 B at 2.11 Å, 9 Ni (3 at 2.40 and 6 at 2.67 Å) and 1 Ce at 2.51 Å", "Ni3": "2 B at 2.08 Å (151° apart), 10 Ni (1 at 2.44, 5 at 2.53 and 4 at 2.67 Å) and 2 Ce at 2.92 Å", "B": "8 Ni (4 at 2.08 and 4 at 2.11 Å) [BNi₈ square antiprism]"}, "lowest_mixture_of_other_formulas": [{"formula": "CeNi12B6", "space_group": "Cmc2_1", "share_of_atoms": 0.417, "formation_energy_eV_per_atom": -0.399, "structure_is_from": "the Materials Project"}, {"formula": "Ni3B", "space_group": "Pnma", "share_of_atoms": 0.301, "formation_energy_eV_per_atom": -0.241, "structure_is_from": "the Materials Project"}, {"formula": "CeNi5", "space_group": "P6/mmm", "share_of_atoms": 0.282, "formation_energy_eV_per_atom": -0.299, "structure_is_from": "the Materials Project"}], "energy_above_that_mixture_meV_per_atom": 13}, "measured": ["Measured at an unlisted temperature: a = 10.678 Å (Izvestiya Akademii Nauk SSSR, Neorganicheskie Materialy 7, 542, 1971; COD 1511576). The relaxed volume is 2.2% smaller. In the measured cell, the relaxed fractional coordinates put every atom within 0.08 Å of its measured place.", "Measured: volume 10.50 Å³/atom (diffraction)."], "structure": {"cell": {"a": 10.598}, "sites": [["Ce", "8c", 0.25, 0.25, 0.25], ["Ni", "4a", 0, 0, 0], ["Ni", "32f", 0.3867, 0.3867, 0.3867], ["Ni", "48h", 0, 0.1686, 0.1686], ["B", "24e", 0.2682, 0, 0]], "relaxed_in": "r²SCAN", "before_relaxation": {"source": "a measured one from the Crystallography Open Database", "space_group": "Fm-3m", "cell": {"a": 10.678}, "sites": [["Ce", "8c", 0.25, 0.25, 0.25], ["Ni", "4a", 0, 0, 0], ["Ni", "32f", 0.385, 0.385, 0.385], ["Ni", "48h", 0, 0.165, 0.165], ["B", "24e", 0.275, 0, 0]]}}, "notes_on_the_results": {"notes": ["The relaxed crystal is itself among the listed phases, one from the Materials Project, and the Materials Project or the COD lists a sample in its space group.", "No lower state came from starting with parallel spins. The first, coarse run had moments, which died in the relaxation."]}, "run_times": {"relaxation_and_ground_state": ["r²SCAN single point, 4 runs (29 atoms): from 14 s (3×3×3 k-mesh, spin-polarised) to 34 s (5×5×5 k-mesh, spin-polarised, light settings) on 4 vCPUs (AMD EPYC), summing to 86 s.", "r²SCAN single point (29 atoms, 7×7×7 k-mesh): 11 s on 16 vCPUs (AMD EPYC).", "r²SCAN relaxation, 2 runs (29 atoms, 5×5×5 k-mesh, spin-polarised, 5 steps): 16 to 23 s each on 16 vCPUs (AMD EPYC).", "r²SCAN single point with band energies (29 atoms, 6×6×6 k-mesh, bands at 47 k-points): 16 s on 16 vCPUs (AMD EPYC).", "Together these used 23 vCPU-minutes."]}}